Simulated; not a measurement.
{"formula": "CuZnSi4O10", "space_group": "P4/ncc", "property": "relaxed structure and formation energy", "method": {"name": "r²SCAN", "program": "dft", "known_error": "On oxides and halides in our tests, it missed measured formation enthalpies by 0.07 eV per atom and volumes by 1% on average. Its competing phases and elements may have used any of our builds. Put on one zero, their energies agreed within 0.13 meV per atom in nine of ten, but about one magnetic run in fifty ended in another state."}, "notes": ["A learned potential took the relaxation's first steps, and DFT finished it. No distortion of lower symmetry was looked for, except any that an order of spins or orbitals brings, so the crystal may be unstable against one.", "The hull is built from a list of measured and predicted phases of these elements, in the same method. Most of those were relaxed by a learned potential and then loosely by DFT, which in a few left the potential's cell as it was.", "In our tests the cohesive energies of 22 transition metals missed by 0.4 eV per atom on average, and a compound carries its elements' errors in proportion.", "A label such as O1 counts that element's sites, in the structure's order.", "The formation energy is relative to fcc Cu, hcp Zn, diamond Si and O₂ molecules.", "Our list of phases has no other structure of this formula, so none was compared.", "The relaxed crystal is itself among the listed phases, one from the Materials Project.", "r²SCAN can choose the wrong magnetic order, or give one to a crystal that really has none."], "caution": "Some of these results are doubtful; see the notes after them.", "values": {"formation_energy_eV_per_atom": -2.503, "energy_above_hull_meV_per_atom": 72, "cohesive_energy_eV_per_atom": 5.78, "band_gap_eV": 2.03, "gap_is_direct": true, "least_direct_gap_eV": 2.03, "density_g_per_cm3": 3.54, "volume_Å3_per_atom": 11.77, "magnetic_order": "antiferromagnetic", "kind_of_order_is_decided_in_this_method": false, "net_moment_μB_per_formula_unit": 0.0, "dimensions_of_bonding": 3, "is_polar": false, "nearest_neighbours_Å": {"Si–O": 1.61, "Cu–O": 1.97, "Zn–O": 2.1}, "neighbours": {"Cu": "4 O at 1.97 Å [CuO₄ square]", "Zn": "8 O (4 at 2.10 and 4 at 2.58 Å)", "Si": "4 O (3 at 1.61 and 1 at 1.62 Å) [SiO₄ tetrahedron, angles 103 to 116°]", "O1": "2 Si at 1.61 Å (174° apart)", "O2": "2 Si at 1.61 and 1.62 Å (150° apart) and 1 Zn at 2.58 Å", "O3": "1 Si at 1.61 Å, 1 Cu at 1.97 Å and 1 Zn at 2.10 Å"}, "shortest_distances_of_other_pairs_Å": {"Zn–Si": 2.96, "Si–Si": 3.12, "Cu–Si": 3.14, "Cu–Zn": 3.72}, "lowest_mixture_of_other_formulas": [{"formula": "SiO2", "space_group": "P3_221", "share_of_atoms": 0.656, "formation_energy_eV_per_atom": -3.021, "structure_is_from": "the Materials Project"}, {"formula": "Zn2SiO4", "space_group": "R-3", "share_of_atoms": 0.219, "formation_energy_eV_per_atom": -2.263, "structure_is_from": "the Materials Project"}, {"formula": "CuO", "space_group": "C2/c", "share_of_atoms": 0.125, "formation_energy_eV_per_atom": -0.771, "structure_is_from": "the Materials Project"}], "energy_above_that_mixture_meV_per_atom": 72}, "structure": {"origin_choice": 2, "cell": {"a": 7.152, "c": 14.722}, "sites": [["Cu", "4c", 0.25, 0.25, 0.0697], ["Zn", "4b", 0.75, 0.25, 0], ["Si", "16g", 0.0114, 0.5859, 0.1439], ["O", "8f", 0.5571, 0.4429, 0.25], ["O", "16g", 0.0022, 0.692, 0.6239], ["O", "16g", 0.0125, 0.6686, 0.4257]], "relaxed_in": "r²SCAN", "before_relaxation": {"source": "a calculated one from the Alexandria database", "space_group": "P4/ncc", "origin_choice": 2, "cell": {"a": 7.234, "c": 14.96}, "sites": [["Cu", "4c", 0.25, 0.25, 0.0719], ["Zn", "4b", 0.75, 0.25, 0], ["Si", "16g", 0.011, 0.5866, 0.1448], ["O", "8f", 0.5572, 0.4428, 0.25], ["O", "16g", 0.0016, 0.6919, 0.625], ["O", "16g", 0.0134, 0.6677, 0.4246]]}}, "notes_on_the_results": {"notes": ["The lowest orders that were compared lie within 1 meV per magnetic atom of each other, so in this method the crystal would order only below about 10 K, if at all, unless other pairs of spins couple more strongly.", "Through its 4 O, Cu shares corners with 4 Zn and 4 Si. Through its 8 O, Zn shares edges with 4 Si, and corners with 4 Cu and 4 Si. Through its 4 O, Si shares an edge with 1 Zn, and corners with 1 Cu, 1 Zn and 3 Si (Si–O–Si 150 to 174°).", "The magnetic order is undecided, since the lowest states are too close to rank with confidence.", "The gap depends on the order: in r²SCAN and on the same k-points, another state, with a net moment of 0.5 μB per formula unit, has a gap that is 0.22 eV narrower.", "The band gap is direct, at Γ. The valence bands are as high at M, to within 0.01 eV.", "Without a U, the gap in r²SCAN of a compound with moments on an open d shell can be several times too narrow."]}, "run_times": {"relaxation_and_ground_state": ["The learned potential PET-MAD, first guess at the structure, which DFT may not use (64 atoms): 17 s on 4 vCPUs (AMD EPYC).", "r²SCAN single point, 18 runs (spin-polarised): from 7 s (64 atoms, 16 k-points, light settings) to 77 s (128 atoms, 8 k-points, light settings) on 16 vCPUs, summing to 6.1 min.", "r²SCAN single point (64 atoms, 16 k-points, light settings): 10 s on 4 vCPUs (AMD EPYC).", "r²SCAN relaxation (64 atoms, 16 k-points, spin-polarised, 6 steps): 21 s on 16 vCPUs (AMD EPYC).", "r²SCAN single point with band energies, 2 runs (64 atoms, 64 k-points, spin-polarised): 32 s (bands at 6 k-points) and 38 s (bands at 15 k-points) on 16 vCPUs (AMD EPYC).", "Together these used 2.1 vCPU-hours."]}}